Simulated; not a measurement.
{"formula": "YRhSn", "space_group": "P-62m", "property": "electric field gradients and quadrupole couplings", "method": {"name": "r²SCAN", "program": "dft", "known_error": "In our tests on 74 crystals, 83 quadrupole couplings of various elements lay typically 10% from the measured ones, and within 25% four times in five, though small ones can be far off."}, "notes": ["The gradients are for atoms at rest. Vzz is the tensor's principal value of largest size. A site's number counts its element's sites in the structure's order.", "Spin–orbit coupling is left out, which can move the gradients at and beside Sn. In our tests it moved some heavy elements' by next to nothing, and Bi's in Bi₂Se₃ by over half."], "caution": "Some of these results are doubtful; see the notes after them.", "values": {"sites": {"Y": {"Vzz_1e21_V_per_m2": -2.68, "asymmetry": 0.91}, "Rh1": {"Vzz_1e21_V_per_m2": 8.09, "asymmetry": 0.0, "Vzz_axis": "along c"}, "Rh2": {"Vzz_1e21_V_per_m2": 17.7, "asymmetry": 0.0, "Vzz_axis": "along c"}, "Sn": {"Vzz_1e21_V_per_m2": -8.11, "asymmetry": 0.51}}}, "structure": {"cell": {"a": 7.555, "c": 3.813}, "sites": [["Y", "3f", 0.4054, 0, 0], ["Rh", "1a", 0, 0, 0], ["Rh", "2d", "1/3", "2/3", 0.5], ["Sn", "3g", 0.7382, 0, 0.5]], "relaxed_in": "r²SCAN", "starting_structure": "a calculated one from the Materials Project"}, "ground_state": {"method": "r²SCAN", "program": "dft", "energy_above_hull_meV_per_atom": 0, "magnetic_order": "none"}, "notes_on_the_results": {"notes": ["By Löwdin's projections, Rh1's d orbitals hold 8.48 electrons, and dxy + dx²−y² − (dxz + dyz)/2 − dz² is +0.10, with z along the axis of Vzz; Rh2's d orbitals hold 8.50 electrons, and dxy + dx²−y² − (dxz + dyz)/2 − dz² is −0.04, with z along the axis of Vzz. These counts move charge from anions to cations, so they compare only between sites with like neighbours, and to about 0.03 electron. A positive imbalance makes Vzz more positive, but uneven p orbitals, which aren't counted, often outweigh it.", "At Y and Sn, a coarser mesh of k-points may change the gradient by up to a quarter, or by 0.04 × 10²¹ V/m² where it is small.", "Where the asymmetry is near 1, Vzz's sign and axis say little."]}, "run_times": {"this_property": ["r²SCAN single point with electric field gradients (9 atoms, 2,541 k-points): 10 s on 16 vCPUs (AMD EPYC).", "r²SCAN single point with electric field gradients (9 atoms, 1,377 k-points): 29 s on 4 vCPUs (AMD EPYC).", "r²SCAN single point (9 atoms, 637 k-points): 23 s on 4 vCPUs (AMD EPYC).", "Together these used 6.1 vCPU-minutes."]}}